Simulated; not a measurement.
{"formula": "VO", "space_group": "Pmmn", "property": "sound speeds, the Debye temperature, and rough estimates of the thermal conductivity", "method": {"name": "Christoffel's equation for sound, starting from the crystal as relaxed in vdW-DF2", "program": "VASP 6.6.1", "run_in": "vdW-DF2", "by_quantity": ["Debye temperature, longitudinal speed of sound, transverse speed of sound: vdW-DF2, from the elastic constants"], "in_general": "The elastic constants, from strained cells in the ground state's own method, give the speeds and the Debye temperature. Cahill's model gives the conductivity of a glass, and Slack's formula a rough one for the crystal, with no scattering calculated and the anharmonicity guessed from Poisson's ratio. In our test on 51 measured crystals, with r²SCAN's elastic constants, Slack's was typically off by a factor of 2.6, either way. The ground state's own program gives the stresses. Our own scripts fit the elastic constants to them, and apply the published formulas.", "caveats": ["Real VO has many of both its V and its O sites empty. This is the ideal structure, with none empty."]}, "values": {"longitudinal_sound_speed_of_a_polycrystal_in_km/s": 6.29, "shear_sound_speed_of_a_polycrystal_in_km/s": 2.81, "Debye_mean_of_the_sound_speeds_in_km/s": 2.43, "highest_sound_speed_in_any_direction_in_km/s": 8.46, "lowest_sound_speed_in_any_direction_in_km/s": 0.49, "acoustic_impedance_of_a_polycrystal_in_MRayl": 33.8, "Debye_temperature_from_the_elastic_constants_in_K": 331, "least_lattice_thermal_conductivity_at_300_K_by_Cahill's_model_in_W/(m_K)": 1.16, "lattice_thermal_conductivity_at_300_K_by_Slack's_formula_in_W/(m_K)": 1.9}, "structure": {"origin_choice": 2, "cell": {"a": 3.237, "b": 4.319, "c": 2.96}, "sites": [["V", "2a", 0.25, 0.25, 0.1973], ["O", "2b", 0.25, 0.75, 0.294]], "relaxed_in": "vdW-DF2", "starting_structure": "a calculated one from the Materials Project"}, "notes_on_the_results": {"notes": ["Sound, from the elastic constants by VASP's vdW-DF2: in a polycrystal 6.29 km/s lengthwise and 2.81 in shear, from a bulk modulus of 156 GPa, a shear modulus of 42.4 GPa and a density of 5.37 g/cm³. Its acoustic impedance is 33.8 MRayl.", "The three waves' speeds in km/s are 7.79, 5.43 and 2.21 along a; 7.93, 2.21 and 0.49 along b; 6.49, 5.43 and 0.49 along c. Over all directions they range from 0.49 to 8.46.", "Debye temperature: 331 K, from a mean speed of 2.43 km/s, which is over the single crystal's directions and weights the slowest waves most.", "Cahill's model gives 1.16 W/(m K) at 300 K for the conductivity that its lattice would have as a glass, which is roughly the least that it could have.", "Slack's formula gives 1.9 W/(m K) at 300 K, for 4 atoms in the primitive cell and a Grüneisen parameter of 2.36, which is only guessed from Poisson's ratio, 0.38. No scattering of phonons was calculated."]}, "run_times": {"this_calculation": ["The learned potential PET-OMat, finite-difference Hessian to precondition DFT's relaxation, 7 runs (8 atoms): 9 to 10 s each on 4 vCPUs (AMD EPYC), summing to 68 s.", "VASP, vdW-DF2 relaxation in a fixed cell for the elastic constants, 7 runs (8 atoms, 630 k-points, spin-polarised): from 5.2 min (2 steps) to 11 min (4 steps) on 16 vCPUs, summing to 55 min.", "Together these used 15 vCPU-hours."]}}